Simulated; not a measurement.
{"material": "amorphous SiO₂/largely crystalline HfO₂ with an oxide layer of 50% Dy and 50% P", "family": "dipole layers between amorphous silica and largely crystalline hafnia", "design": {"dopant": "Dy", "codopant": "P", "share": 50}, "added_cations_1e14_per_cm2": {"Dy": 3.63, "P": 3.63}, "method": "Learned potentials made this structure. NEP89 quenched the two films, and PET-MAD relaxed them, and then, with every mass set to 25 u, melted the middle of the stack at 5000 K, held it at 3200 K for 4.5 ps, cooled it to 1400 K in 9 ps and then to 100 K, and relaxed it. r²SCAN in our DFT code at 500 eV (PAW, Γ point, dipole correction) then relaxed it for up to 12 steps, towards 0.12 eV/Å. Atoms tagged 0 stayed where the potentials put them, and those tagged 2 moved as one body. The undoped stacks' and crystalline oxides' values were calculated beforehand in our DFT code, with the same PAW files. A threshold shift is the vacuum step of a blank, which is the same stack with a layer of HfO₂, less this stack's. The learned potential is poor for open 4f shells, so it melted Y in place of Dy, and only the DFT relaxation tells the two apart. There Dy is trivalent, with its 4f electrons held in the core, so their levels are left out of the gap. In trials with P alone, no chain of bonds joined the silica to the hafnia in 3 of 16 cells. The shift of such a cell is that of two separate faces with the oxide between them, and not of a bonded gate stack.", "check_against_measurements": "This method missed its check: for six elements, differences between mean shifts were 0.32 V off, where 0.25 was allowed and predicting no change gives 0.44. That supports a large change's direction, and not its size. The other quantities are unchecked. Measured with Dy alone, in other stacks: about −0.25 V from a 1 nm cap, of which an unknown share reached the interface (Van Elshocht et al., Journal of Vacuum Science and Technology B 27, 209, 2009). No measured shift was compared for P.", "limits": "There is no silicon channel, gate metal or fixed charge, and the layer was put at the interface by hand. The potentials have no explicit long-range electrostatics. PET-MAD's energies favour large dipoles more than r²SCAN's do, so it probably exaggerates differences between layers. The slab's free faces can set its gap. The melt's height is fixed by an assumed volume for each oxide, which the added thickness mostly repeats.", "note": "This is one small glass. Its step scatters from glass to glass by 0.6 to 1.2 V, depending on the layer, so only the mean of many is a prediction. A state's shares are as our DFT code divides it among the atoms, and another division would give other shares.", "caution": "Some of these results are doubtful; see the notes after them.", "zero_of_the_shifts": "The blank only adds HfO₂ to HfO₂, which should shift nothing, yet its vacuum step lies 0.26 ± 0.05 V from that of the stack with no layer, for an unknown cause. So the zero of these shifts is unsure by about that much, and those from the blank were mostly more negative than the measured ones. This layer's mean shift is negative from the blank and positive from the stack with no layer, so the calculation doesn't show which way it moves a threshold.", "threshold_shift_of_all_cells_V": {"mean": -0.204, "standard_error": 0.08, "cells": 128, "mean_from_the_stack_with_no_layer": 0.061}, "r2SCAN": {"vacuum_step_hafnia_less_silica_eV": -1.382, "slab_gap_eV": 4.165, "highest_filled_state_shares": {"O": 0.95, "Si": 0.0, "Hf": 0.0, "Dy": 0.0, "P": 0.04}, "lowest_empty_state_shares": {"O": 0.4, "Si": 0.0, "Hf": 0.6, "Dy": 0.0, "P": 0.0}, "threshold_shift_V": -0.236, "largest_force_left_eV_per_angstrom": 0.041, "dopants": {"Dy": {"effective_coordination_number": 4.5, "oxygen_bond_angstrom": 2.205, "share_of_its_oxygens_on_Si": 0.42, "share_of_its_oxygens_on_Hf": 0.37}, "P": {"effective_coordination_number": 3.91, "oxygen_bond_angstrom": 1.537, "share_of_its_oxygens_on_Si": 0.27, "share_of_its_oxygens_on_Hf": 0.33}}, "Si_O_Si_bridges": 42, "oxygens_on_one_Si": 12, "O_O_bonds": 0}, "structure_from_the_learned_potentials": {"cell_angstrom": [10.5, 10.5, 30.0], "elements": "O O O O O O Si Si O Si Si O Si Si O O O Si O O O O O Si O Si O O O O O O Si O O Si Si Si O Si O O O O Si O O O Si O O Si Si Si O Si O O O Si O Si O O O Si O O O Si O O O Hf O Hf O O Hf O O O O O Hf Hf O O O O O O Hf O Hf O O O O Hf O O O O O O Hf Hf Hf Hf O O Hf O O O Hf Hf O O O Hf O O O Hf Hf Hf O Hf O O O Hf Hf O O Hf O O O O O Hf Dy O Dy O O O O O P O O O P P O O Dy O P O O Dy O O", "tags": "010010110101110000001111100001100101110110010101000011100010001111111111211221122212122212112112111122211112121122222122212122222121121112112111111111111111111111111111", "positions_angstrom": [[6.141, 8.973, 7.473], [4.975, 3.168, 13.919], [9.391, 1.949, 9.232], [10.166, 5.298, 6.426], [1.053, 7.654, 9.98], [6.963, 2.756, 8.585], [8.346, 3.189, 9.299], [0.864, 1.394, 12.69], [1.742, 6.793, 5.654], [7.163, 7.246, 11.631], [8.683, 5.002, 7.033], [0.554, 1.084, 11.1], [8.533, 4.68, 11.903], [2.05, 9.004, 13.505], [5.403, 3.307, 6.627], [3.148, 7.397, 7.831], [1.824, 9.548, 8.156], [3.17, 6.574, 6.427], [3.683, 3.306, 8.605], [4.172, 9.455, 9.222], [8.638, 0.34, 11.212], [7.63, 4.286, 13.122], [1.702, 5.172, 15.845], [3.419, 3.19, 10.189], [5.851, 9.543, 14.893], [0.199, 6.823, 6.177], [8.494, 9.266, 6.749], [4.538, 7.1, 5.698], [6.724, 8.22, 5.177], [1.826, 0.092, 13.036], [1.929, 3.815, 10.388], [7.877, 6.436, 6.811], [0.592, 8.653, 8.743], [4.585, 4.208, 10.816], [10.077, 9.801, 9.226], [9.822, 0.65, 10.137], [2.107, 7.008, 11.043], [7.315, 10.152, 10.56], [7.638, 0.006, 8.987], [6.759, 8.227, 14.675], [7.38, 8.551, 10.718], [3.407, 5.007, 6.678], [8.854, 4.558, 8.606], [1.609, 5.775, 12.001], [5.357, 8.448, 6.116], [7.845, 3.61, 10.782], [4.016, 9.436, 6.458], [6.032, 0.328, 11.256], [8.147, 7.855, 5.967], [7.968, 3.675, 6.347], [6.979, 1.038, 6.639], [7.304, 10.127, 7.46], [4.325, 9.975, 15.209], [4.845, 5.668, 10.09], [7.504, 1.509, 13.824], [4.506, 4.257, 7.594], [0.11, 7.644, 7.579], [5.345, 5.358, 8.507], [8.85, 0.6, 15.907], [3.329, 9.028, 7.906], [9.567, 7.525, 5.199], [6.842, 2.643, 6.975], [10.076, 4.241, 11.743], [10.138, 1.375, 13.726], [4.124, 0.958, 14.522], [8.828, 1.704, 14.647], [3.628, 1.775, 10.865], [1.032, 8.256, 14.446], [5.952, 6.428, 10.945], [1.177, 4.194, 11.772], [3.543, 9.036, 14.125], [2.433, 8.319, 12.011], [10.385, 3.601, 24.821], [6.966, 9.122, 19.27], [10.4, 5.399, 21.191], [10.383, 10.291, 23.296], [5.133, 9.173, 23.008], [8.298, 8.763, 15.055], [5.237, 6.565, 20.569], [5.133, 6.451, 22.809], [5.134, 3.921, 22.999], [6.881, 3.602, 24.818], [3.706, 2.266, 20.189], [8.633, 9.176, 23.003], [5.093, 0.884, 20.644], [6.883, 5.04, 23.289], [10.386, 6.407, 24.761], [10.381, 1.158, 24.772], [6.835, 5.256, 21.082], [1.632, 9.171, 23.004], [1.606, 5.46, 19.195], [1.32, 2.979, 20.061], [1.632, 7.699, 24.393], [3.336, 10.463, 21.267], [3.136, 4.05, 19.51], [8.634, 3.926, 23.007], [0.059, 7.983, 20.807], [1.276, 8.027, 18.38], [5.868, 7.417, 18.708], [5.165, 6.36, 17.107], [5.141, 1.2, 22.812], [8.633, 6.454, 22.806], [3.38, 8.847, 24.823], [6.582, 2.132, 20.09], [3.394, 5.301, 21.156], [6.842, 7.806, 20.93], [10.379, 4.279, 19.394], [1.633, 2.452, 24.397], [8.667, 6.75, 20.712], [5.132, 7.7, 24.395], [1.721, 10.416, 19.059], [9.003, 2.997, 20.061], [10.385, 5.038, 23.289], [3.384, 6.405, 24.765], [1.638, 6.448, 22.807], [10.381, 8.849, 24.82], [3.383, 10.286, 23.295], [3.221, 8.977, 18.401], [6.882, 6.408, 24.764], [6.884, 8.85, 24.821], [8.634, 1.206, 22.812], [1.797, 1.133, 20.655], [1.635, 3.919, 23.003], [3.729, 9.926, 16.684], [3.384, 3.599, 24.82], [3.384, 5.037, 23.29], [8.632, 7.704, 24.391], [5.135, 2.454, 24.394], [3.386, 1.157, 24.764], [8.441, 1.255, 20.683], [1.629, 1.199, 22.814], [8.65, 0.073, 19.14], [4.957, 5.036, 18.979], [6.883, 10.292, 23.296], [10.358, 9.3, 19.215], [10.412, 0.268, 21.033], [8.703, 8.074, 19.18], [8.634, 2.453, 24.398], [3.53, 7.364, 17.215], [9.975, 3.793, 17.482], [6.888, 1.159, 24.772], [1.517, 2.907, 12.748], [6.895, 10.372, 21.153], [1.692, 6.795, 20.671], [6.39, 2.61, 12.44], [4.183, 4.927, 16.114], [0.67, 7.108, 16.265], [8.745, 5.488, 19.2], [7.335, 9.502, 17.211], [3.469, 6.523, 10.298], [9.06, 3.196, 15.3], [8.451, 6.268, 11.539], [8.971, 4.31, 16.412], [2.931, 2.992, 15.272], [7.546, 4.334, 16.986], [6.81, 7.736, 13.13], [2.821, 4.245, 16.222], [8.566, 9.633, 16.339], [6.262, 7.064, 15.645], [2.67, 3.63, 17.613], [3.92, 10.231, 11.132], [3.446, 7.737, 20.183], [4.454, 2.39, 15.109], [9.857, 9.098, 16.984], [5.173, 2.321, 16.39], [7.08, 4.02, 19.159], [5.024, 9.989, 19.2], [9.446, 5.674, 15.924]]}, "structure_after_r2SCAN": {"cell_angstrom": [10.5, 10.5, 30.0], "elements": "O O O O O O Si Si O Si Si O Si Si O O O Si O O O O O Si O Si O O O O O O Si O O Si Si Si O Si O O O O Si O O O Si O O Si Si Si O Si O O O Si O Si O O O Si O O O Si O O O Hf O Hf O O Hf O O O O O Hf Hf O O O O O O Hf O Hf O O O O Hf O O O O O O Hf Hf Hf Hf O O Hf O O O Hf Hf O O O Hf O O O Hf Hf Hf O Hf O O O Hf Hf O O Hf O O O O O Hf Dy O Dy O O O O O P O O O P P O O Dy O P O O Dy O O", "tags": "010010110101110000001111100001100101110110010101000011100010001111111111211221122212122212112112111122211112121122222122212122222121121112112111111111111111111111111111", "positions_angstrom": [[6.141, 8.973, 7.473], [5.175, 3.166, 13.79], [9.391, 1.949, 9.232], [10.166, 5.298, 6.426], [1.065, 7.644, 9.967], [6.963, 2.756, 8.585], [8.353, 3.186, 9.286], [1.036, 1.373, 12.605], [1.742, 6.793, 5.654], [7.257, 7.218, 11.554], [8.683, 5.002, 7.033], [0.633, 1.081, 11.038], [8.613, 4.66, 11.886], [2.246, 9.006, 13.413], [5.403, 3.307, 6.627], [3.148, 7.397, 7.831], [1.824, 9.548, 8.156], [3.17, 6.574, 6.427], [3.683, 3.306, 8.605], [4.172, 9.455, 9.222], [8.688, 0.341, 11.204], [7.749, 4.252, 13.122], [2.02, 5.18, 15.692], [3.466, 3.186, 10.19], [6.075, 9.502, 14.831], [0.199, 6.823, 6.177], [8.494, 9.266, 6.749], [4.538, 7.1, 5.698], [6.724, 8.22, 5.177], [2.042, 0.09, 12.904], [1.975, 3.815, 10.369], [7.877, 6.436, 6.811], [0.592, 8.653, 8.743], [4.628, 4.199, 10.812], [10.077, 9.801, 9.226], [9.865, 0.66, 10.125], [2.147, 6.993, 10.998], [7.38, 10.119, 10.551], [7.638, 0.006, 8.987], [7.04, 8.233, 14.588], [7.481, 8.518, 10.634], [3.407, 5.007, 6.678], [8.854, 4.558, 8.606], [1.643, 5.778, 11.977], [5.357, 8.448, 6.116], [7.895, 3.597, 10.776], [4.016, 9.436, 6.458], [6.109, 0.28, 11.28], [8.147, 7.855, 5.967], [7.968, 3.675, 6.347], [6.979, 1.038, 6.639], [7.304, 10.127, 7.46], [4.55, 9.958, 15.048], [4.88, 5.656, 10.092], [7.724, 1.459, 13.828], [4.506, 4.257, 7.594], [0.11, 7.644, 7.579], [5.345, 5.358, 8.507], [9.137, 0.611, 15.886], [3.329, 9.028, 7.906], [9.567, 7.525, 5.199], [6.842, 2.643, 6.975], [10.144, 4.187, 11.724], [10.344, 1.242, 13.659], [4.369, 0.931, 14.323], [9.081, 1.66, 14.59], [3.66, 1.758, 10.838], [1.262, 8.282, 14.398], [5.994, 6.435, 10.928], [1.241, 4.192, 11.755], [3.777, 9.033, 13.941], [2.53, 8.299, 11.932], [10.77, 3.543, 24.638], [7.332, 9.05, 19.122], [10.782, 5.335, 21.009], [10.768, 10.234, 23.112], [5.518, 9.115, 22.825], [8.578, 8.83, 14.886], [5.613, 6.504, 20.398], [5.518, 6.393, 22.626], [5.519, 3.864, 22.816], [7.266, 3.544, 24.635], [4.079, 2.204, 20.004], [9.018, 9.119, 22.82], [5.468, 0.83, 20.459], [7.268, 4.982, 23.106], [10.771, 6.35, 24.578], [10.766, 1.1, 24.589], [7.219, 5.192, 20.902], [2.017, 9.114, 22.821], [1.976, 5.417, 19.017], [1.705, 2.929, 19.885], [2.017, 7.641, 24.209], [3.717, 10.405, 21.082], [3.512, 3.994, 19.336], [9.019, 3.869, 22.823], [0.437, 7.929, 20.645], [1.635, 7.974, 18.217], [6.263, 7.33, 18.562], [5.528, 6.288, 16.963], [5.526, 1.143, 22.628], [9.018, 6.396, 22.623], [3.765, 8.79, 24.64], [6.969, 2.069, 19.914], [3.775, 5.239, 20.975], [7.211, 7.745, 20.786], [10.761, 4.218, 19.216], [2.018, 2.395, 24.214], [9.046, 6.688, 20.539], [5.518, 7.643, 24.212], [2.079, 10.369, 18.894], [9.383, 2.939, 19.872], [10.77, 4.98, 23.106], [3.769, 6.347, 24.581], [2.023, 6.391, 22.623], [10.766, 8.791, 24.636], [3.768, 10.228, 23.111], [3.579, 8.951, 18.24], [7.268, 6.35, 24.58], [7.269, 8.792, 24.638], [9.019, 1.148, 22.628], [2.18, 1.084, 20.479], [2.02, 3.862, 22.819], [3.912, 9.932, 16.505], [3.77, 3.541, 24.636], [3.769, 4.98, 23.106], [9.017, 7.646, 24.208], [5.52, 2.396, 24.21], [3.771, 1.099, 24.581], [8.818, 1.199, 20.501], [2.014, 1.142, 22.631], [9.025, 0.019, 18.967], [5.329, 4.964, 18.799], [7.268, 10.234, 23.113], [10.725, 9.254, 19.065], [10.79, 0.208, 20.858], [9.075, 8.017, 19.025], [9.019, 2.396, 24.215], [3.943, 7.353, 17.068], [10.34, 3.779, 17.292], [7.273, 1.101, 24.588], [1.624, 2.903, 12.714], [7.271, 10.312, 20.97], [2.069, 6.741, 20.493], [6.61, 2.499, 12.418], [4.495, 4.904, 15.924], [0.958, 7.073, 16.166], [9.13, 5.439, 19.021], [7.653, 9.438, 17.082], [3.496, 6.495, 10.257], [9.393, 3.175, 15.136], [8.528, 6.223, 11.451], [9.308, 4.287, 16.246], [3.165, 2.962, 15.132], [7.892, 4.289, 16.834], [6.995, 7.743, 13.052], [3.128, 4.24, 16.06], [8.878, 9.617, 16.216], [6.667, 7.035, 15.565], [2.998, 3.622, 17.45], [4.001, 10.232, 11.142], [3.824, 7.677, 20.014], [4.674, 2.35, 14.957], [10.171, 9.055, 16.825], [5.399, 2.232, 16.227], [7.458, 3.964, 19.006], [5.391, 9.925, 19.016], [9.759, 5.654, 15.754]]}, "notes_on_the_results": {"known_limit": "Where our DFT code holds a lanthanide's 4f shell in the core, it uses pslibrary's PAW files with an added f projector. That projector was set by agreement with VASP, so a repeat in VASP isn't wholly independent. "}, "run_times": ["melt and quench of 2 cells with the learned potential PET-MAD, 64 runs (168 atoms): 2,572 to 6,268 s each on 4 vCPUs (AMD EPYC, Intel Xeon).", "r²SCAN relaxation in our DFT code, 128 runs (168 atoms): 143 to 1,090 s each on 16 vCPUs (AMD EPYC, Intel Xeon).", "HSE06 single point in our DFT code, 4 runs (168 atoms): 658 to 1,428 s each on 16 vCPUs (AMD EPYC, Intel Xeon)."]}